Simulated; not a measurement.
{"material": "amorphous SiO₂/largely crystalline HfO₂ with an oxide layer of 75% Sc and 25% P", "family": "dipole layers between amorphous silica and largely crystalline hafnia", "design": {"dopant": "P", "codopant": "Sc", "share": 75}, "added_cations_1e14_per_cm2": {"P": 1.81, "Sc": 5.44}, "method": "Learned potentials made this structure. NEP89 quenched the two films, and PET-MAD relaxed them, and then, with every mass set to 25 u, melted the middle of the stack at 5000 K, held it at 3200 K for 4.5 ps, cooled it to 1400 K in 9 ps and then to 100 K, and relaxed it. r²SCAN at 500 eV (PAW, Γ point, dipole correction) then relaxed it for up to 12 steps, towards 0.12 eV/Å. Atoms tagged 0 stayed where the potentials put them, and those tagged 2 moved as one body. The undoped stacks' and crystalline oxides' values were calculated beforehand in the DFT code, with the same PAW files. A threshold shift is the vacuum step of a blank, which is the same stack with a layer of HfO₂, less this stack's. In trials with P alone, no chain of bonds joined the silica to the hafnia in 3 of 16 cells. The shift of such a cell is that of two separate faces with the oxide between them, and not of a bonded gate stack.", "check_against_measurements": "This method missed its check: for six elements, differences between mean shifts were 0.32 V off, where 0.25 was allowed and predicting no change gives 0.44. That supports a large change's direction, and not its size. The other quantities are unchecked. No measured shift was compared for P. Measured with Sc alone, in other stacks: −0.05 V for a whole film of its oxide, with fixed charge taken out (Adachi et al., ECS Transactions 11(4), 157, 2007).", "limits": "There is no silicon channel, gate metal or fixed charge, and the layer was put at the interface by hand. The potentials have no explicit long-range electrostatics. PET-MAD's energies favour large dipoles more than r²SCAN's do, so it probably exaggerates differences between layers. The slab's free faces can set its gap. The melt's height is fixed by an assumed volume for each oxide, which the added thickness mostly repeats.", "note": "This is one small glass. Its step scatters from glass to glass by 0.6 to 1.2 V, depending on the layer, so only the mean of many is a prediction. A state's shares are as the DFT code divides it among the atoms, and another division would give other shares.", "zero_of_the_shifts": "The blank only adds HfO₂ to HfO₂, which should shift nothing, yet its vacuum step lies 0.26 ± 0.05 V from that of the stack with no layer, for an unknown cause. So the zero of these shifts is unsure by about that much, and those from the blank were mostly more negative than the measured ones. This layer's mean shift is negative from the blank and positive from the stack with no layer, so the calculation doesn't show which way it moves a threshold.", "threshold_shift_of_all_cells_V": {"mean": -0.219, "standard_error": 0.077, "cells": 128, "mean_from_the_stack_with_no_layer": 0.046}, "r2SCAN": {"vacuum_step_hafnia_less_silica_eV": -0.556, "slab_gap_eV": 4.101, "highest_filled_state_shares": {"Si": 0.0, "O": 0.95, "Hf": 0.05, "Sc": 0.0, "P": 0.0}, "lowest_empty_state_shares": {"Si": 0.0, "O": 0.4, "Hf": 0.58, "Sc": 0.02, "P": 0.0}, "threshold_shift_V": -0.296, "largest_force_left_eV_per_angstrom": 0.091, "dopants": {"P": {"effective_coordination_number": 3.9, "oxygen_bond_angstrom": 1.54, "share_of_its_oxygens_on_Si": 0.12, "share_of_its_oxygens_on_Hf": 0.5}, "Sc": {"effective_coordination_number": 5.21, "oxygen_bond_angstrom": 2.079, "share_of_its_oxygens_on_Si": 0.23, "share_of_its_oxygens_on_Hf": 0.69}}, "Si_O_Si_bridges": 44, "oxygens_on_one_Si": 7, "O_O_bonds": 0}, "structure_from_the_learned_potentials": {"cell_angstrom": [10.5, 10.5, 29.0], "elements": "Si O Si O O O O O O Si O O O O Si Si O Si O Si O O O O Si O Si Si O O Si O O Si Si Si O O O Si O Si O O O Si Si Si Si O O O O O O O O O O O Si Si O O Si O O Si O O O O O O O Hf Hf O O Hf O O O Hf O O Hf O Hf O O Hf O Hf O O Hf Hf O O Hf O O Hf O O O O Hf Hf Hf O O O O O Hf O Hf O O O O O O O O Hf Hf O O O Hf Hf Hf O O O O O O Hf Hf O O O O Sc P P O Sc O O O Sc O O O O Sc Sc O O Sc O", "tags": "0001010000110101000111100111100111110110010100100001100100011101111000111121211111212121212121111122121121212222111221222221121112212212122212221111111111111111111111", "positions_angstrom": [[9.522, 5.212, 6.365], [1.116, 10.161, 7.576], [8.882, 2.516, 6.358], [0.722, 8.595, 13.27], [2.77, 6.05, 5.533], [9.144, 1.965, 11.514], [8.828, 3.955, 5.581], [6.67, 3.954, 8.931], [2.35, 8.626, 5.65], [1.227, 9.735, 5.986], [0.986, 6.012, 12.088], [10.315, 6.083, 9.756], [7.623, 1.512, 6.091], [4.098, 8.255, 10.002], [9.323, 7.994, 6.305], [3.506, 4.547, 9.081], [2.025, 3.406, 5.27], [4.542, 7.228, 8.816], [2.175, 1.933, 7.321], [4.356, 9.869, 10.037], [8.142, 10.27, 10.645], [0.703, 1.486, 9.638], [1.153, 1.294, 12.282], [5.944, 7.46, 7.997], [6.15, 8.318, 6.617], [4.685, 10.355, 11.577], [7.44, 7.964, 13.838], [9.686, 7.558, 9.422], [3.13, 0.238, 9.306], [8.635, 5.38, 7.733], [1.447, 2.0, 5.864], [5.913, 9.795, 9.44], [6.619, 2.435, 10.801], [8.401, 0.53, 11.985], [0.847, 5.227, 10.725], [0.415, 2.094, 11.141], [1.71, 0.561, 5.143], [4.263, 3.15, 9.517], [6.212, 8.991, 13.383], [3.375, 7.465, 6.101], [9.518, 6.581, 5.522], [7.922, 3.259, 11.415], [7.717, 8.217, 6.197], [4.586, 5.722, 9.345], [3.365, 7.484, 7.726], [2.111, 4.739, 6.246], [9.965, 8.615, 12.276], [8.258, 4.146, 8.708], [6.875, 0.624, 7.257], [3.033, 4.495, 7.542], [9.944, 7.774, 7.811], [7.057, 0.804, 12.78], [0.477, 3.676, 11.116], [5.924, 9.937, 6.709], [8.842, 2.826, 7.956], [8.094, 8.025, 9.468], [4.935, 7.755, 5.646], [0.576, 4.932, 6.745], [10.242, 9.147, 5.616], [10.303, 8.465, 10.675], [7.513, 9.545, 9.381], [5.819, 2.694, 9.37], [5.98, 1.523, 8.25], [8.532, 7.907, 12.598], [5.666, 10.433, 12.886], [8.634, 4.183, 10.282], [9.553, 10.221, 12.747], [1.67, 0.915, 8.473], [10.326, 1.927, 5.986], [8.086, 10.448, 8.102], [2.223, 4.957, 9.932], [6.844, 6.348, 18.373], [2.313, 4.607, 16.748], [3.541, 4.037, 19.067], [1.444, 4.671, 23.853], [1.17, 5.718, 14.048], [8.449, 6.116, 22.323], [10.048, 6.541, 18.066], [6.791, 6.503, 14.143], [10.067, 7.692, 19.784], [8.656, 3.589, 19.824], [1.402, 0.963, 20.17], [6.692, 2.28, 21.847], [10.231, 2.365, 19.637], [1.438, 2.227, 23.79], [8.149, 5.428, 16.404], [3.193, 3.523, 23.429], [1.244, 8.817, 19.708], [6.694, 3.53, 23.433], [1.431, 6.331, 20.202], [4.947, 9.921, 23.849], [3.157, 7.866, 19.698], [10.191, 7.523, 21.832], [1.673, 4.972, 18.696], [6.706, 8.692, 17.707], [8.438, 1.123, 20.171], [4.932, 9.507, 17.469], [3.365, 6.468, 16.052], [6.697, 10.25, 22.036], [8.45, 9.928, 23.847], [6.903, 2.315, 19.821], [3.197, 4.994, 22.037], [1.329, 7.01, 15.729], [6.747, 7.888, 19.678], [10.194, 10.249, 22.026], [0.028, 3.764, 17.908], [3.192, 2.273, 21.841], [2.297, 1.71, 17.86], [4.947, 0.864, 22.327], [10.197, 8.777, 23.415], [1.445, 0.861, 22.314], [10.186, 2.277, 21.836], [3.036, 9.278, 18.066], [4.816, 0.871, 13.912], [4.68, 8.089, 16.126], [8.445, 2.235, 23.799], [4.947, 6.112, 22.326], [10.154, 1.057, 17.988], [3.198, 8.775, 23.419], [6.707, 7.528, 21.841], [3.201, 7.521, 21.837], [3.199, 10.246, 22.029], [4.941, 4.673, 23.857], [0.667, 3.881, 14.654], [3.11, 6.536, 18.219], [1.447, 7.48, 23.785], [5.001, 1.476, 20.002], [1.395, 2.952, 16.228], [8.455, 5.07, 18.426], [8.457, 7.484, 23.798], [6.696, 5.0, 22.044], [1.364, 3.507, 20.074], [8.445, 0.868, 22.321], [1.446, 6.107, 22.319], [3.062, 2.241, 19.673], [4.94, 2.23, 23.803], [5.107, 5.559, 16.566], [4.952, 7.481, 23.796], [8.446, 4.678, 23.854], [10.196, 4.994, 22.033], [4.934, 6.427, 20.207], [6.702, 8.778, 23.425], [10.192, 3.524, 23.425], [1.448, 9.921, 23.84], [4.971, 8.941, 19.568], [9.717, 6.248, 14.414], [7.829, 3.866, 12.846], [8.182, 5.08, 14.43], [9.707, 0.372, 16.628], [3.773, 0.866, 15.077], [8.287, 0.535, 16.319], [1.022, 0.033, 13.827], [8.503, 8.83, 19.765], [3.134, 5.788, 14.26], [8.528, 6.238, 20.203], [1.395, 10.322, 18.373], [2.782, 10.238, 14.78], [0.212, 1.041, 15.562], [3.009, 2.181, 15.123], [10.352, 9.444, 16.862], [6.567, 7.008, 16.39], [5.084, 5.188, 18.519], [4.62, 0.653, 16.336], [6.575, 3.767, 18.509], [9.904, 7.386, 16.111], [8.1, 8.274, 15.29]]}, "structure_after_r2SCAN": {"cell_angstrom": [10.5, 10.5, 29.0], "elements": "Si O Si O O O O O O Si O O O O Si Si O Si O Si O O O O Si O Si Si O O Si O O Si Si Si O O O Si O Si O O O Si Si Si Si O O O O O O O O O O O Si Si O O Si O O Si O O O O O O O Hf Hf O O Hf O O O Hf O O Hf O Hf O O Hf O Hf O O Hf Hf O O Hf O O Hf O O O O Hf Hf Hf O O O O O Hf O Hf O O O O O O O O Hf Hf O O O Hf Hf Hf O O O O O O Hf Hf O O O O Sc P P O Sc O O O Sc O O O O Sc Sc O O Sc O", "tags": "0001010000110101000111100111100111110110010100100001100100011101111000111121211111212121212121111122121121212222111221222221121112212212122212221111111111111111111111", "positions_angstrom": [[9.522, 5.212, 6.365], [1.116, 10.161, 7.576], [8.882, 2.516, 6.358], [0.642, 8.51, 13.265], [2.77, 6.05, 5.533], [9.125, 1.926, 11.486], [8.828, 3.955, 5.581], [6.67, 3.954, 8.931], [2.35, 8.626, 5.65], [1.227, 9.735, 5.986], [0.899, 5.987, 12.048], [10.288, 6.053, 9.711], [7.623, 1.512, 6.091], [4.095, 8.258, 9.994], [9.323, 7.994, 6.305], [3.498, 4.547, 9.083], [2.025, 3.406, 5.27], [4.542, 7.228, 8.816], [2.175, 1.933, 7.321], [4.349, 9.871, 10.016], [8.112, 10.242, 10.643], [0.679, 1.467, 9.615], [1.12, 1.243, 12.254], [5.944, 7.46, 7.997], [6.15, 8.318, 6.617], [4.673, 10.389, 11.535], [7.337, 7.909, 13.752], [9.665, 7.538, 9.412], [3.124, 0.239, 9.28], [8.635, 5.38, 7.733], [1.447, 2.0, 5.864], [5.902, 9.788, 9.408], [6.61, 2.384, 10.762], [8.379, 0.496, 11.983], [0.814, 5.2, 10.69], [0.394, 2.06, 11.125], [1.71, 0.561, 5.143], [4.257, 3.154, 9.506], [6.133, 8.969, 13.317], [3.375, 7.465, 6.101], [9.518, 6.581, 5.522], [7.904, 3.204, 11.374], [7.717, 8.217, 6.197], [4.576, 5.723, 9.342], [3.365, 7.484, 7.726], [2.111, 4.739, 6.246], [9.898, 8.556, 12.261], [8.258, 4.146, 8.708], [6.875, 0.624, 7.257], [3.033, 4.495, 7.542], [9.944, 7.774, 7.811], [7.036, 0.789, 12.772], [0.467, 3.64, 11.078], [5.924, 9.937, 6.709], [8.842, 2.826, 7.956], [8.074, 8.008, 9.438], [4.935, 7.755, 5.646], [0.576, 4.932, 6.745], [10.242, 9.147, 5.616], [10.273, 8.434, 10.664], [7.501, 9.533, 9.37], [5.808, 2.694, 9.357], [5.98, 1.523, 8.25], [8.44, 7.887, 12.521], [5.632, 10.435, 12.857], [8.632, 4.157, 10.281], [9.519, 10.171, 12.732], [1.67, 0.915, 8.473], [10.326, 1.927, 5.986], [8.086, 10.448, 8.102], [2.205, 4.953, 9.917], [6.669, 6.254, 18.244], [2.172, 4.475, 16.621], [3.37, 3.928, 18.947], [1.281, 4.548, 23.723], [1.025, 5.56, 13.993], [8.286, 5.993, 22.193], [9.974, 6.338, 17.996], [6.672, 6.449, 14.017], [9.919, 7.563, 19.669], [8.511, 3.462, 19.674], [1.244, 0.85, 20.042], [6.529, 2.157, 21.717], [10.07, 2.228, 19.504], [1.274, 2.104, 23.66], [8.07, 5.444, 16.312], [3.03, 3.4, 23.299], [1.076, 8.702, 19.603], [6.531, 3.407, 23.303], [1.301, 6.215, 20.081], [4.784, 9.798, 23.72], [2.983, 7.731, 19.579], [10.028, 7.4, 21.702], [1.484, 4.867, 18.554], [6.52, 8.617, 17.602], [8.264, 1.008, 20.038], [4.735, 9.402, 17.365], [3.232, 6.357, 15.923], [6.534, 10.127, 21.906], [8.287, 9.805, 23.717], [6.738, 2.2, 19.692], [3.034, 4.871, 21.908], [1.167, 6.834, 15.659], [6.574, 7.783, 19.56], [10.03, 10.126, 21.896], [-0.1, 3.573, 17.741], [3.029, 2.15, 21.712], [2.134, 1.581, 17.743], [4.784, 0.741, 22.197], [10.034, 8.654, 23.286], [1.282, 0.738, 22.185], [10.023, 2.154, 21.706], [2.846, 9.137, 17.935], [4.783, 0.868, 13.884], [4.522, 8.0, 15.998], [8.282, 2.112, 23.669], [4.784, 5.989, 22.196], [9.973, 0.889, 17.871], [3.035, 8.652, 23.29], [6.544, 7.405, 21.711], [3.037, 7.398, 21.707], [3.036, 10.123, 21.899], [4.778, 4.55, 23.728], [0.463, 3.734, 14.562], [2.962, 6.411, 18.084], [1.283, 7.357, 23.655], [4.838, 1.362, 19.864], [1.224, 2.826, 16.146], [8.267, 4.972, 18.334], [8.294, 7.361, 23.668], [6.533, 4.878, 21.914], [1.185, 3.402, 19.932], [8.282, 0.745, 22.191], [1.283, 5.984, 22.189], [2.896, 2.141, 19.55], [4.777, 2.107, 23.673], [4.973, 5.466, 16.424], [4.789, 7.358, 23.666], [8.283, 4.555, 23.724], [10.033, 4.872, 21.903], [4.774, 6.309, 20.078], [6.539, 8.655, 23.296], [10.029, 3.401, 23.295], [1.285, 9.798, 23.71], [4.781, 8.823, 19.452], [9.572, 6.164, 14.266], [7.764, 3.775, 12.808], [8.042, 5.007, 14.357], [9.571, 0.215, 16.499], [3.696, 0.807, 15.008], [8.183, 0.45, 16.102], [0.988, -0.063, 13.781], [8.353, 8.689, 19.614], [2.99, 5.666, 14.141], [8.353, 6.116, 20.077], [1.228, 10.193, 18.265], [2.776, 10.13, 14.674], [0.137, 0.869, 15.478], [2.868, 2.077, 15.018], [10.178, 9.279, 16.75], [6.408, 6.954, 16.283], [4.902, 5.083, 18.386], [4.505, 0.61, 16.295], [6.414, 3.684, 18.41], [9.737, 7.208, 16.026], [7.982, 8.19, 15.209]]}, "run_times": ["melt and quench of 2 cells with the learned potential PET-MAD, 64 runs (166 atoms): 2,189 to 5,757 s each on 4 vCPUs (AMD EPYC, Intel Xeon).", "r²SCAN relaxation, 128 runs (166 atoms): 149 to 872 s each on 16 vCPUs (AMD EPYC, Intel Xeon).", "HSE06 single point, 4 runs (166 atoms): 520 to 951 s each on 16 vCPUs (AMD EPYC, Intel Xeon)."]}